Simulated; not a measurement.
{"formula": "Ba4AmO5", "space_group": "I4", "property": "plasma frequency and Fermi velocity", "method": {"name": "r²SCAN", "program": "The DFT code and BoltzTraP2 26.3.1", "known_error": "In our tests on 28 metals, its plasma frequencies missed the measured ones by 13% in the median and were mostly too high, most of all in the magnets Fe and FeSn, at 1.7 and 2.6 times the measured."}, "notes": ["BoltzTraP2 interpolated the bands from 204 irreducible k-points. The sums over the Fermi surface are at 300 K, without spin–orbit coupling. The plasma frequency is Drude's, unscreened. All electrons are taken to have one mean free path λ, which isn't calculated. Correlations that make electrons heavier are left out.", "In reality an actinide's 5f bands are much changed by spin–orbit coupling and by correlation, which are left out, so these figures are only a rough guide wherever those bands reach the Fermi level.", "These are the figures of the magnetic order that is given, and can change much with that order.", "The remaining notes are on the crystal's structure and ground state.", "Nearly all the compounds of Am from which the hull is built are copies of like elements' compounds, so a missing competing phase is likelier than usual.", "A partly filled 5f shell has several states in r²SCAN, and a calculation can end in one that is up to 0.1 eV per atom above the lowest, with another gap and another ranking of the magnetic orders. In our tests, r²SCAN's volumes for metals with moments on americium ran from 4 to 15% too large. In our tests against measurement, r²SCAN bound trivalent americium too weakly, by about 0.8 eV for each Am atom, and tetravalent by 0.4. So it can make americium divalent where it really isn't.", "The ground state's moments on americium are the spins alone, without the orbital moments that spin–orbit coupling brings. In trivalent americium, the usual kind, the orbital moment cancels the spin, so americium may really have no moment.", "DFT can miss strong correlation in the 5f bands of americium, so the real states at the Fermi level may be quite different.", "Without a U, r²SCAN can turn an insulating oxide or halide with moments into a metal.", "r²SCAN can give a metal moments that are too large, or that the real one lacks, and can choose the wrong order."], "caution": "Some of these results are doubtful; see the notes after them.", "structure": {"cell": {"a": 8.547, "c": 5.565}, "sites": [["Ba", "8c", 0.1023, 0.2982, 0], ["Am", "2a", 0, 0, 0.483], ["O", "2a", 0, 0, 0.0785], ["O", "8c", 0.0923, 0.2805, 0.5137]], "relaxed_in": "r²SCAN", "starting_structure": "a guess, made by putting other elements into another crystal's structure, with its cell estimated from like compounds, by learned potentials and a fit to DFT's volumes"}, "values": {"plasma_frequency_eV": 0.49, "rms_fermi_velocity_1e5_m_per_s": 1.2, "resistivity_times_mean_free_path_1e-16_ohm_m2": 351, "lowest_plasma_frequency_eV": 0.32, "highest_plasma_frequency_eV": 0.56, "resistivity_times_mean_free_path_along_best_axis_1e-16_ohm_m2": 277, "resistivity_times_mean_free_path_along_worst_axis_1e-16_ohm_m2": 752}, "ground_state": {"method": "r²SCAN", "program": "dft", "energy_above_hull_meV_per_atom": 22, "magnetic_order": "antiferromagnetic"}, "notes_on_the_results": {"notes": ["The plasma frequency is 0.56 eV in the ab plane and 0.32 along c, with a root mean square of 0.49. On their own k-mesh, these sums have 0.13 states per eV and atom at the Fermi level.", "The resistivity times λ is 277 × 10⁻¹⁶ Ω m² in the ab plane and 752 along c, with a harmonic mean of 351.", "In this method it has few carriers, whose number rests on a slight overlap of the bands, so these figures are only rough."]}, "run_times": {"this_property": ["r²SCAN single point with band energies, 5 runs (20 atoms, 250 k-points, spin-polarised): from 2.6 min (bands at 33 k-points) to 6.1 min (bands at 320 k-points) on 16 vCPUs (Intel Xeon), summing to 23 min.", "BoltzTraP2, band interpolation and Boltzmann transport, 3 runs (20 atoms, 20 bands): from 4 s (33 irreducible k-points) to 6 s (204 irreducible k-points) on 4 vCPUs (Intel Xeon), summing to 14 s.", "Together these used 6.2 vCPU-hours."]}}